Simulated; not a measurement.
{"formula": "Sr2HTeF", "space_group": "I-4m2", "property": "effective masses", "method": {"name": "r²SCAN without spin–orbit coupling or phonons, as the bare bands' conductivity masses, averaged over each edge's carriers at 300 K", "program": "The DFT code and BoltzTraP2 26.3.1", "known_error": "In our tests against HSE06 with spin–orbit coupling, r²SCAN's mean masses were 8% off for the electrons of 12 semiconductors and 13% off for the holes of nine, which were mostly too light."}, "notes": ["A carrier's mass is the harmonic mean over directions.", "The distance to the next band is the least at one k-point, among the states within 0.1 eV of the edge.", "Spin–orbit coupling on its heavy atoms can change the masses markedly.", "Values are capped at 50 mₑ. A heavier mass is only rough, and the interpolation's noise can make it far too light.", "Coordinates of k are in the reciprocal axes of the conventional cell.", "The remaining notes are on the crystal's structure and ground state.", "The gap in r²SCAN is typically 20 to 30% too narrow, by our tests."], "structure": {"cell": {"a": 4.166, "c": 13.081}, "sites": [["Sr", "4e", 0, 0, 0.3534], ["H", "2c", 0, 0.5, 0.25], ["Te", "2a", 0, 0, 0], ["F", "2d", 0, 0.5, 0.75]], "relaxed_in": "r²SCAN", "starting_structure": "a calculated one from the Alexandria database"}, "values": {"electron_mass_mₑ": 0.65, "electron_masses_by_direction_mₑ": {"in the ab plane": 0.81, "along c": 0.46}, "electron_density_of_states_mass_mₑ": 0.66, "effective_density_of_conduction_states_at_300_K_per_cm3": 1.3e+19, "conduction_bottom_at": "zone-boundary point k = (0, 0, 1)", "distance_to_the_next_conduction_band_eV": 1.24, "hole_mass_mₑ": 0.67, "hole_masses_by_direction_mₑ": {"in the ab plane": 0.44, "along c": "over 50"}, "hole_density_of_states_mass_mₑ": 5.4, "effective_density_of_valence_states_at_300_K_per_cm3": 3.1e+20, "valence_top_at": "zone-boundary point k = (0.5, 0, 0.5)", "distance_to_the_next_valence_band_eV": 0.94}, "ground_state": {"method": "r²SCAN", "program": "dft", "energy_above_hull_meV_per_atom": 14, "magnetic_order": "none"}, "notes_on_the_results": {"notes": ["Holes, whose edge lies at the zone-boundary point k = (0.5, 0, 0.5): 0.44 mₑ in the ab plane and 260 along c, with a harmonic mean of 0.67. Their density-of-states mass, with all bands and valleys, is 5.37 mₑ. At the edge's own wavevector, the next band lies 1.25 eV lower. Among the states within 0.1 eV of the edge, that vertical distance falls to about 0.94 eV."]}, "run_times": {"this_property": ["r²SCAN single point with band energies, 7 runs (5 atoms, 100 k-points): from 6 s (bands at 1 k-point) to 24 s (bands at 206 k-points) on 4 vCPUs (Intel Xeon), summing to 1.8 min.", "BoltzTraP2, band interpolation and Boltzmann transport (5 atoms, 3 bands, 735 irreducible k-points): 28 s on 4 vCPUs (Intel Xeon).", "Together these used 9.1 vCPU-minutes."]}}